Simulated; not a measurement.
{"formula": "CePd2Ge2", "space_group": "I4/mmm", "property": "electron–phonon coupling and superconductivity", "method": {"name": "An attempt at harmonic phonons and their coupling to the electrons by linear response in r²SCAN, without spin–orbit coupling, and then at the isotropic Eliashberg equations, with an assumed μ* of 0.13, the conventional value (arXiv:cond-mat/9604124), which we take at the phonons' root mean square energy", "program": "dft", "known_error": "In our tests on 39 superconductors it gave 0.3 to 5.5 times the measured transition temperature, and typically 1.3 times, on 20 its λ was typically 1.5 times the value inferred from experiment, and a few metals that hardly superconduct, or don't, got transitions of up to 12 K, but no crystal in those tests has f electrons among its bands."}, "notes": ["r²SCAN treats the f electrons of Ce as ordinary band electrons, which is wrong where they are nearly localised. Their repulsion, which is left out, makes them heavier, and can break pairs or bind them without phonons, so the real heat capacity and transition may be quite different. Spin–orbit coupling is left out, which may matter with Ce.", "The remaining notes are on the crystal's structure and ground state.", "r²SCAN leaves the 4f electron of trivalent Ce at the Fermi level, which can make an insulator a metal. A partly filled 4f shell has several states in r²SCAN, and a calculation can end in one that is up to 0.1 eV per atom above the lowest.", "r²SCAN can give a metal moments that are too large, or that the real one lacks, and can choose the wrong order."], "caution": "Some of these results are doubtful; see the notes after them.", "structure": {"cell": {"a": 4.348, "c": 10.078}, "sites": [["Ce", "2a", 0, 0, 0], ["Pd", "4d", 0, 0.5, 0.25], ["Ge", "4e", 0, 0, 0.3775]], "relaxed_in": "r²SCAN", "starting_structure": "a calculated one from the Materials Project"}, "values": {"electron_phonon_coupling_lambda": null, "superconducting_temperature_K": null}, "ground_state": {"method": "r²SCAN", "program": "dft", "energy_above_hull_meV_per_atom": 0, "magnetic_order": "antiferromagnetic"}, "notes_on_the_results": {"notes": ["No value is given. The ground state has moments, which a run in PBEsol didn't keep, and this calculation is of the crystal without them.", "The run's numbers follow all the same. They may be far off.", "The DFT code relaxed the crystal again in r²SCAN, where its volume is 2.0% smaller and its cell's proportions change by 2%. Linear response gave its harmonic phonons and their coupling to the electrons, on a mesh that stands for a supercell 12 Å wide. The electrons' smearing of 0.4 eV, with which the phonons were calculated, can hide a weak charge-density wave. For the sums over the Fermi surface, the phonons and their coupling were interpolated onto a much denser mesh.", "Coupling: λ = 0.22, with 1.31 states per eV per atom at r²SCAN's Fermi level. The phonons that couple have a logarithmic mean of 10.7 meV and a root mean square of 13.9 meV, so λ⟨ω²⟩ = 44 meV². That product goes inversely as the mass of the atoms that move, so it weighs light atoms most, and compares the strength of scattering only between crystals of like masses. The highest phonon is 31.7 meV.", "Phonons under 10.7 meV give half of λ. By wavevector, the 40% of the zone that couples most strongly gives half. The three lowest of the 15 branches give 41%. By the atoms that move, Ce gives 0.04, Pd gives 0.11 and Ge gives 0.07.", "Transition: the isotropic Eliashberg equations give none down to 0.1 K with an assumed repulsion of μ* = 0.13, or even 0.10. The anisotropic equations, which let the gap vary over the Fermi surface as it can in a clean crystal, and follow the density of states away from the Fermi level, give 0.25 K.", "The coupling makes the electrons 1 + λ = 1.22 times as heavy, and with that their heat capacity over the temperature is γ = 18.85 mJ/(mol K²) per formula unit. The bands alone give a plasma energy of E = 3.0 eV and a Fermi speed of v = 0.22 × 10⁶ m/s, in the mean over directions. With no isotropic transition, no gap, penetration depth or coherence length is given.", "With an eighth of the points on the mesh for the Fermi surface, λ comes out 4% higher. The full mesh's density of states is within 3% of the converged one. The phonons' own mesh wasn't refined. At q = (0.5, 0, 0.5) in the reciprocal axes of the cell that is given, where a distortion would double the primitive cell, the phonons are merely interpolated, so an instability there could be missed.", "The remaining notes are on the crystal's structure and ground state.", "Learned potentials relaxed some other structures of this formula and put them higher, and DFT didn't calculate them, so one may still be lower."]}, "run_times": {"this_property": ["r²SCAN single point, 2 runs (5 atoms): 7 s (128 k-points) and 14 s (972 k-points) on 4 vCPUs (Intel Xeon).", "r²SCAN relaxation (5 atoms, 400 k-points, 6 steps): 17 s on 4 vCPUs (Intel Xeon).", "r²SCAN DFPT electron–phonon coupling with its ground state, Boltzmann resistivity and Eliashberg equations (5 atoms, 432 k-points, 16-point q-mesh, 8,192-point fine k- and q-mesh): 83 min on 16 vCPUs (Intel Xeon).", "Together these used 22 vCPU-hours."]}}